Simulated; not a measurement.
{"formula": "BeAl2O4", "space_group": "Pnma", "property": "an insulator's gap by self-consistent GW, with excitons in the screening", "method": {"name": "QSGW with the vertex, starting from the crystal as relaxed in r²SCAN", "program": "VASP 6.6.1; our DFT code", "as_run": ["QSGW with the vertex, by VASP on top of our DFT code's G₀W₀, on the structure that r²SCAN relaxed in our DFT code, without spin–orbit coupling or phonons. Starting from HSE06, the levels and orbitals are iterated in both G and the screening, first plainly and then with the attraction between electrons and holes in the screening."], "by_quantity": ["band gap, least direct gap: QSGW with the vertex"], "in_general": "Quasiparticle self-consistent GW, with a vertex that adds the attraction between electrons and holes to its screening, and so removes most of plain QSGW's excess. A like method missed measured gaps by 0.3 eV on average over 101 crystals (Großmann and colleagues, 2025). Spin–orbit coupling and phonons, which both narrow gaps, are left out. Our DFT code calculates the first step and VASP the further cycles. Our own scripts extrapolate the first step in plane waves and k-points, add the cycles' change, corrected for their coarse mesh, and interpolate onto denser bands.", "caveats": ["The vertex's step is from 6 k-points, with 64 filled bands and 26 empty ones. The numerical error is about ±0.35 eV, its largest part from the vertex's bands and cycles."]}, "notes": ["QSGW with the vertex, by VASP on top of our DFT code's G₀W₀, on the structure that r²SCAN relaxed in our DFT code, without spin–orbit coupling or phonons. Starting from HSE06, the levels and orbitals are iterated in both G and the screening, first plainly and then with the attraction between electrons and holes in the screening.", "The attraction between electrons and holes makes the electrons screen more strongly, and that is what narrows the gap."], "structure": {"cell": {"a": 9.403, "b": 5.473, "c": 4.422}, "sites": [["Be", "4c", 0.0925, 0.25, 0.4328], ["Al", "4a", 0, 0, 0], ["Al", "4c", 0.2726, 0.25, 0.9949], ["O", "4c", 0.0903, 0.25, 0.7868], ["O", "4c", 0.4333, 0.25, 0.241], ["O", "8d", 0.1632, 0.0157, 0.2568]], "relaxed_in": "r²SCAN", "starting_structure": "a measured one from the Crystallography Open Database"}, "values": {"band_gap_by_QSGW_with_the_vertex_in_eV": 11.02, "least_direct_gap_by_QSGW_with_the_vertex_in_eV": 11.02}, "notes_on_the_results": {"notes": ["Band gap by QSGW with the vertex: 11.02 eV, direct, at Γ.", "Between the two edge states HSE06 gives a gap of 8.33 eV, one step of GW from it gives 10.34, QSGW gives 11.34 and QSGW with the vertex gives 11.02."], "on_the_method": {"uncertainty_of_the_calculation": {"band gap": "0.35 eV"}}}, "run_times": {"this_calculation": ["Our DFT code, G₀W₀@HSE06 quasiparticle energies with their ground state (28 atoms, 16 k-points, 581 bands, 100 eV screening cutoff): 1.8 h on 4 vCPUs (AMD EPYC).", "Our DFT code, G₀W₀@HSE06 quasiparticle energies with their ground state (28 atoms, 32 k-points, 581 bands, 100 eV screening cutoff): 9.1 min on 16 vCPUs (Intel Xeon).", "Our DFT code, G₀W₀@r²SCAN quasiparticle energies with their ground state, 3 runs (28 atoms, 4 k-points): from 68 s (581 bands, 100 eV screening cutoff) to 11 min (1,195 bands, 165 eV screening cutoff) on 4 vCPUs (Intel Xeon), summing to 15 min.", "Our DFT code, G₀W₀@r²SCAN quasiparticle energies with their ground state (28 atoms, 4 k-points, 2,266 bands, 260 eV screening cutoff): 7.4 min on 16 vCPUs (AMD EPYC).", "Our DFT code, r²SCAN single point with band energies, 2 runs (28 atoms, 48 k-points): 5 s (bands at 2 k-points) and 8 s (bands at 8 k-points) on 4 vCPUs."]}}